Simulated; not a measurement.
{"formula": "As2Se2S", "space_group": "R3m", "property": "one free layer's structure and bands, and the energy to peel it off the crystal", "method": {"name": "r²SCAN+rVV10", "program": "dft", "known_error": "In our tests its exfoliation energies lay within the wide scatter of measurements for three crystals and 35% under the one measurement for a fourth, the gaps of 11 monolayers were on average a fifth narrower than tunnelling spectra give on a substrate (which itself narrows them), and the ionisation energies of three dichalcogenides were within 0.15 eV of the usual values on a substrate, so that with the narrow gaps their affinities came out 0.4 to 0.6 eV too large, while wide-gap BN's ionisation energy was 1.5 eV too small."}, "notes": ["A layer's two faces differ, and the crystal's layers all point one way, so the free layer's energy includes that of the field across it, which the crystal lacks.", "Here k is in the reciprocal vectors of the layer's cell.", "The layer is polar, so its ionisation energies and affinities are for its lower face and then its upper one, by the heights in its structure.", "The layer's values leave out spin–orbit coupling.", "The shortest contact between the crystal's layers is Se–S.", "The layer was relaxed with about 14 Å of vacuum between its images, keeping its symmetry, and wasn't tested for distortions or unstable vibrations. Its cell is converged to about 0.3% by its stress, with any steps made between relaxations in fixed cells.", "The space group and the ground state are the bulk crystal's, as are the sizes of the errors in the later notes, though their warnings about the method hold for the layer too."], "caution": "Some of these results are doubtful; see the notes after them.", "values": {"exfoliation_energy_meV_per_Å2": 20.9, "exfoliation_energy_meV_per_atom": 50, "layer_band_gap_eV": 1.04, "layer_gap_is_direct": false, "layer_least_direct_gap_eV": 1.2, "layer_valence_top_at": "a point near k = (0.16, 0.07)", "layer_conduction_bottom_at": "Γ", "layer_ionisation_energy_eV": [5.96, 5.45], "layer_electron_affinity_eV": [4.92, 4.41], "layer_step_in_vacuum_level_eV": 0.51, "layer_magnetic_order": "none", "layer_thickness_between_outermost_nuclei_Å": 6.35, "layer_strain_when_freed_percent": -0.3, "layer_spacing_in_the_crystal_Å": 9.24, "shortest_contact_between_layers_Å": 3.62}, "structure": {"free_layer": {"layer_group_in_its_standard_setting": "p3m1", "cell": {"a": 3.709, "b": 3.709, "gamma": 120.0}, "columns": ["element", "x", "y", "height_Å"], "atoms": [["As", 0.3333, 0.6667, -1.87], ["As", 0.0, 0.0, 1.692], ["Se", 0.6667, 0.3333, -0.089], ["Se", 0.3333, 0.6667, 3.174], ["S", 0.0, 0.0, -3.174]], "relaxed_in": "r²SCAN+rVV10"}, "bulk_crystal": {"cell": {"a": 3.719, "c": 27.732}, "sites": [["As", "3a", 0, 0, 0], ["As", "3a", 0, 0, 0.2053], ["Se", "3a", 0, 0, 0.3865], ["Se", "3a", 0, 0, 0.602], ["S", "3a", 0, 0, 0.8248]], "relaxed_in": "r²SCAN+rVV10", "starting_structure": "a calculated one from the Open Quantum Materials Database"}}, "ground_state": {"method": "r²SCAN+rVV10", "program": "dft", "energy_above_hull_meV_per_atom": 79, "magnetic_order": "none"}, "notes_on_the_results": {"notes": ["Where the edges lie is less sure than the gap, since other valleys may come close.", "The layer's gap in HSE06 isn't given, since that is set up only for a layer with a gap of its own whose two faces' vacuum levels differ by under 0.5 eV.", "The remaining notes are on the crystal's structure and ground state.", "Another structure of this formula, one from our own calculations in space group P1, lies 77 meV per atom below the crystal.", "At its size, the gap in r²SCAN+rVV10 is typically 20 to 40% too narrow, by our tests, and can be under half the real one."]}, "run_times": {"this_property": ["r²SCAN+rVV10 single point, 7 runs (5 atoms): from 6 s to 18 s (both of those: 324 k-points) on 4 vCPUs (AMD EPYC), summing to 77 s.", "r²SCAN+rVV10 relaxation in a fixed cell, 3 runs (5 atoms, 81 k-points, cell with vacuum, 5 steps): 14 to 15 s each on 4 vCPUs (AMD EPYC), summing to 43 s.", "r²SCAN+rVV10 single point with band energies, 3 runs (5 atoms, 36 k-points, cell with vacuum): from 11 s (bands at 43 k-points) to 16 s (bands at 61 k-points) on 4 vCPUs (AMD EPYC), summing to 39 s.", "Together these used 11 vCPU-minutes."]}}